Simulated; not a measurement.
{"formula": "Nb4V3Mo4", "space_group": "C2/m", "property": "orbital make-up of the electronic states", "method": {"name": "r²SCAN, with Löwdin's projections of the states", "program": "our DFT code", "known_error": "In our tests on 61 crystals, our DFT code and VASP agreed within 0.05 eV on a centre and 1 point on a share nine times in ten, but another choice of orbitals often changes a share by 10 to 60% of itself, and typically moves a centre by 0.1 eV, or by 0.3 for an early metal's d and 0.7 for a metal's p."}, "notes": ["Our DFT code projects the states on free atoms' orbitals, made orthogonal by Löwdin's method, and our own script averages over energy, so counts and shares are approximate.", "A shell's centre is the mean energy of the middle 80% of its filled states, over all its element's atoms, and its marks are the means around their 10% and 90% points. Its count includes its share of the bonds, so a formally empty shell has one too.", "Energies are from the Fermi level, and states are counted down to −17 eV. A shell may have gaps between its marks, so its centre is a mean and needn't be a level. Weight in a distant band can pull a mark far out, and the centre too.", "Densities of states are of both spins, and are converged to about 5%, except beside narrow peaks and in dips. Those at the Fermi level are averaged over about 0.1 eV, so beside a steep edge they take in its tail.", "The rest of the states lies in shells that aren't named, such as most elements' outer s, or in no orbital, as between the atoms. Most metals' empty p shells aren't projected on, so their neighbours' counts and shares take in part of that weight."], "values": {"filled_shells": {"Nb 4d": {"electrons_per_atom": 4.3, "centre_eV": -2.01, "lower_mark_eV": -3.7, "upper_mark_eV": -0.4}, "V 3d": {"electrons_per_atom": 3.8, "centre_eV": -1.39, "lower_mark_eV": -3.2, "upper_mark_eV": -0.2}, "Mo 4d": {"electrons_per_atom": 5.3, "centre_eV": -2.14, "lower_mark_eV": -3.7, "upper_mark_eV": -0.6}}, "states_at_the_fermi_level_per_eV_per_atom": 0.92, "mean_states_per_eV_per_atom_in_ranges_from_the_fermi_level": {"−1.5 to 0 eV": 1.33, "−0.3 to 0 eV": 1.16, "0 to 0.3 eV": 0.72, "0 to 1.5 eV": 0.64}, "shares_at_the_fermi_level_percent": {"V 3d": 38, "Nb 4d": 29, "Mo 4d": 19, "the rest": 14}, "states_at_the_fermi_level_per_eV_per_atom_of_its_element": {"Nb 4d": 0.73, "V 3d": 1.27, "Mo 4d": 0.48}}, "structure": {"cell": {"a": 28.219, "b": 4.393, "c": 2.811, "beta": 94.21}, "sites": [["Nb", "4i", 0.0888, 0, 0.7214], ["Nb", "4i", 0.2751, 0, 0.1923], ["V", "2a", 0, 0, 0], ["V", "4i", 0.3658, 0, 0.8883], ["Mo", "4i", 0.1788, 0, 0.4562], ["Mo", "4i", 0.4558, 0, 0.6354]], "relaxed_in": "r²SCAN", "starting_structure": "a calculated one from the Alexandria database"}, "ground_state": {"method": "r²SCAN", "program": "our DFT code", "energy_above_hull_meV_per_atom": 70, "magnetic_order": "none"}, "notes_on_the_results": {"notes": ["Within 1.5 eV of the Fermi level the density of states, per eV and atom and averaged over about 0.1 eV, is highest (1.50) at −0.85 eV. It stays above half of that from −2.33 to +0.13 eV, which reaches beyond those 1.5 eV. Within 1.5 eV of the Fermi level it is lowest (0.49) at +0.65 eV."]}, "run_times": {"this_property": ["Our DFT code, r²SCAN single point with density of states (11 atoms, 832 k-points, 5,175-point k-mesh for the density of states): 1.9 min on 16 vCPUs (AMD EPYC)."]}}